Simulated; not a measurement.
{"formula": "Ag2Zn5", "space_group": "C2/m", "property": "Bader charges", "method": {"name": "r²SCAN, with Bader's analysis of the density", "program": "our DFT code", "known_error": "In our tests on over 100 crystals, our DFT code's and VASP's mean charges of an element differed by 0.01 e in the median, and by about 0.3 e at most, in perchlorates, where our DFT code's match a calculation with all the electrons."}, "notes": ["A Bader charge is not an oxidation state: in a salt it's usually smaller, and in an alloy it also counts how the atoms share the space.", "Our own script averages the atoms' charges, and gives any maximum of the density on a bond between two like atoms of a non-metal or metalloid to those atoms.", "Electrons between the atoms, as in an electride, count as an atom's unless the density has a maximum there."], "values": {"mean_charges_e": {"Ag": -0.36, "Zn": 0.14}, "mean_basin_volumes_Å3": {"Ag": 17.7, "Zn": 13.7}}, "structure": {"cell": {"a": 8.814, "b": 3.869, "c": 6.154, "beta": 97.1}, "sites": [["Ag", "4i", 0.428, 0, 0.278], ["Zn", "2a", 0, 0, 0], ["Zn", "4i", 0.145, 0, 0.4264], ["Zn", "4i", 0.2841, 0, 0.8541]], "relaxed_in": "r²SCAN", "starting_structure": "a calculated one from the Alexandria database"}, "ground_state": {"method": "r²SCAN", "program": "our DFT code", "energy_above_hull_meV_per_atom": 34, "magnetic_order": "none"}, "run_times": {"this_property": ["Our DFT code, r²SCAN single point with Bader charges (7 atoms, 864 k-points): 13 s on 16 vCPUs (AMD EPYC)."]}}